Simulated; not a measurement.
{"formula": "Cs4Bi2CuCl12", "space_group": "C2/m", "property": "magnetic ground state among collinear orders", "method": {"name": "r²SCAN+rVV10", "program": "dft", "known_error": "On insulators without a U in our tests, it told rightly whether a magnet has a net moment or is an antiferromagnet in 124 of 135, missed measured ordered moments by 0.4 μB on average, and gave an order to 9 of 22 that really have none. Its competing phases and elements may have used any of our builds. Put on one zero, their energies agreed within 0.13 meV per atom in nine of ten, but about one magnetic run in fifty ended in another state."}, "notes": ["The moments are spins alone, and a site's is that within a sphere whose radius is about 0.4 of its atom's shortest bond.", "A label such as Cl3 counts that element's sites, in the structure's order.", "The values with spin–orbit coupling rest on a further run, with no atom moved and the spins started along c. All the others leave it out.", "r²SCAN binds monovalent Cu in halides too weakly against divalent Cu and the metal, by 0.3 to 0.5 eV for each Cu atom in our tests against measurement. So it makes the real CuCl, CuBr and CuI unstable, and halides with less Cu too stable.", "Without a U, the gap in r²SCAN+rVV10 of a compound with moments on an open d shell can be several times too narrow."], "caution": "Some of these results are doubtful; see the notes after them.", "structure": {"cell": {"a": 13.063, "b": 7.296, "c": 13.066, "beta": 111.95}, "sites": [["Cs", "4i", 0.1231, 0, 0.3768], ["Cs", "4i", 0.3739, 0, 0.1268], ["Bi", "4i", 0.2504, 0, 0.7449], ["Cu", "2a", 0, 0, 0], ["Cl", "4i", 0.1272, 0, 0.8747], ["Cl", "4i", 0.375, 0, 0.6265], ["Cl", "8j", 0.1111, 0.2249, 0.1119], ["Cl", "8j", 0.1274, 0.2515, 0.625]], "relaxed_in": "r²SCAN+rVV10", "starting_structure": "a guess, made by putting other elements into another crystal's structure, and relaxing or resizing it with learned potentials"}, "values": {"magnetic_order": "antiferromagnetic", "kind_of_order_is_decided_in_this_method": true, "net_moment_μB_per_formula_unit": 0.0, "site_moments_μB": {"Cu": [0.52, -0.52], "Cl3": [0.06, -0.06]}, "with_spin_orbit": {"sizes_of_spin_moments_μB": {"Cu": 0.52}}, "without_it_on_the_same_k_points": {"sizes_of_spin_moments_μB": {"Cu": 0.52}}, "list_of_orders": [{"order": "the ground state's order (spins opposed in all of the Cu–Cu pairs at 7.30 Å, half at 7.48 Å and half at 12.77 Å)", "energy_meV_per_magnetic_atom": -18.6}, {"order": "spins opposed in none of the Cu–Cu pairs at 7.30 Å, none at 7.48 Å and all at 12.77 Å", "energy_meV_per_magnetic_atom": -0.4}, {"order": "parallel spins", "energy_meV_per_magnetic_atom": 0}, {"order": "spins opposed in none of the Cu–Cu pairs at 7.30 Å, all at 7.48 Å and none at 12.77 Å", "energy_meV_per_magnetic_atom": 0.9}]}, "ground_state": {"method": "r²SCAN+rVV10", "program": "dft", "energy_above_hull_meV_per_atom": 1}, "notes_on_the_results": {"notes": ["By their coarse meshes of k-points, the list's energies can be several meV off.", "Spins are opposed in all of the Cu–Cu pairs at 7.30 Å and in half at 7.48 Å. The spins form alternating (1 1 −1) layers, 6.1 Å apart. With its spins parallel, the net moment is 1.00 μB per formula unit, which counts the spin outside the spheres too.", "This is the lowest state found from six collinear starts. The list's distances and energies, per Cu, are from rougher runs with fewer k-points, on the structure relaxed from parallel spins. With the two compared states relaxed and with the full k-points, this state lies 20 meV per Cu below parallel spins. The list leaves out further states, from +1.1 up.", "The ground state's band edges weren't searched for again with spin–orbit coupling, so its gap with that may be too wide."]}}